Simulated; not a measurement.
{"property": "core-level binding energies and their shifts (XPS)", "surface": "amorphous SiO₂ with 4.1 OH per nm²", "species": "NH3 (ammonia), adsorbed whole. No atom of it is within bonding distance of the surface. It donates 1 hydrogen bond and accepts 1 hydrogen bond.", "structure_from": "r²SCAN+rVV10 in our DFT code relaxed it, after a search with a learned potential. It's the lowest structure found in which the adsorbate stays whole, and its reactions, which may lead lower, weren't searched for. In that functional it lies at -0.90 eV from the clean slab and the free adsorbate.", "series": ["Core levels after adsorption of the hydrides of C, N, O and F on amorphous SiO₂ with 4.1 OH per nm², changing the element", "Core levels after adsorption of the hydrides of group 15 on amorphous SiO₂ with 4.1 OH per nm², changing the element", "Core levels after adsorption of ammonia and the methylamines on amorphous SiO₂ with 4.1 OH per nm², changing the number of methyl groups", "Core levels after adsorption of ammonia and the primary amines, RNH2, on amorphous SiO₂ with 4.1 OH per nm², changing the group R", "Core levels after adsorption of NHx on amorphous SiO₂ with 4.1 OH per nm², changing the number of H", "Core levels after adsorption of NH3 on hydroxylated amorphous oxides, changing the oxide", "Core levels after adsorption of NH3 on hydroxylated SiO₂, changing its form and face", "Core levels after adsorption of NH3 on the metals, nitrides and oxides that meet in selective deposition, changing the surface", "Core levels after adsorption of NH3 on amorphous SiO₂, changing how the surface is ended"], "slab": "The slab was cut from a glass that the learned potential PET-MAD-S 1.6 quenched from the melt, and that r²SCAN+rVV10 relaxed to zero stress. Its lower part is held, and the cut bonds there are capped with H or OH. That potential chose which silanols to condense, and annealed the top, and r²SCAN+rVV10 then chose among several forms. Here its cell has 60 O, 29 Si, 15 H and N in all, on 1.45 nm², which makes 0.69 of the added species per nm². This is one patch of 1.5 nm² of one glass, whose sites differ from each other and from other patches'. It has strained small rings, and hollows about 5 Å deep. The clean face is metastable, as a rearranged form of a slab of 101 atoms lies about 1.6 eV lower in r²SCAN+rVV10.", "definition": "A binding energy is the energy that takes one electron out of that atom's core shell, with the other electrons relaxed and the nuclei held, as in the main line of an X-ray photoelectron spectrum (XPS). It counts from the clean face's vacuum level, with the substrate's own lines held where they are on the clean face, as spectra are aligned in practice. A measured spectrum counts from the sample's Fermi level, and so lies several eV lower, so it's the distances between the lines here, the substrate's included, that compare with one. A shift is this line less the other, so that a positive one is a higher binding energy. Its initial-state part is the change in the depth of the shell's Kohn–Sham level without a hole, and its final-state part is the rest, which is negative where the hole is better screened. Satellites, multiplets and vibrations are left out.", "method": "Plane-wave PAW DFT in VASP 6.6.1, in r²SCAN, HSE06 and PBEsol, all on that one structure, with a cutoff of 450 eV, real-space projectors, Gaussian smearing of 0.05 eV, the Γ point, and the Coulomb kernel cut off across the vacuum. The PAW files are O, Si_GW, H and N_GW. Each energy is the difference of two self-consistent total energies, with and without the hole (ΔSCF). The hole is spherical and has no spin, and the rest of the core is frozen. The runs have no spin. The electron leaves the slab. Our own classical correction turns the thin slab, with a hole in every cell, into a thick solid with one hole. It treats the hole as a charge in a layered dielectric (after Komsa and Pasquarello, Phys. Rev. Lett. 110, 095505, 2013), whose permittivity is the slab's own answer to a field in r²SCAN. With a hole the bands' fillings are held, with few or no empty bands, so VASP's warnings of too few bands and of their order are expected. The energy is minimised until a step gains under 3 meV, or for at most 16 steps (twice, if those still gain over 30), in PBEsol from the ground state's orbitals, and then in each other functional from the last one's. That aims at the state which grows out of the ground state, though where the hole pulls an empty level down, electrons can drift into it. Charges are Bader's, from critic2, and count the hole's own. They're only a rough guide to a shift, since a hole makes its atom's basin swell, and the border between two atoms of one element moves easily. So a species' gain of Bader electrons overstates what the hole draws from the slab, most of all where its atom is bonded to the surface. A bond here is a distance within about 0.4 Å of the sum of two covalent radii.", "scale": "The calculation gives only differences, so each functional is made to match one measured line of each element, which no shift depends on: N 1s at 405.52 eV in NH3 gas (as given by Jana and Herbert, 2023); O 1s at 539.9 eV in H2O gas (as given by Ozaki et al., 2016); Si 2p3/2 at 107.1 eV in SiH4 gas (our estimate from the 107.3 eV that Ozaki et al., 2016 give for Si 2p, which we take for the doublet's centre).", "known_errors": "Our lab check was on OH, water and small molecules on oxides, half of them on TiO₂. r²SCAN missed 14 measured shifts between two lines of one element in one sample by 0.30 eV on average, or 11% of their mean size (HSE06 by 0.31 eV and PBEsol by 0.29 eV), and by 1.1 at most, and had the right sign in 14 of the 14 of 0.2 eV or more. It missed 4 distances between lines of unlike elements by 0.34 eV on average, or 0.16% (HSE06 by 0.26 eV and PBEsol by 0.53 eV), and by 0.5 at most. That met our own marks. It had no case like this one, with such a species on this sort of substrate, so these values' errors may be larger. On the molecules by which we chose the PAW files, r²SCAN's shifts differed on average from those of all-electron PySCF, whose whole core relaxes, by 0.04 eV for N (1%; 8 molecules; 0.02 eV in the final-state part alone), 0.03 eV for O (2%; 8 molecules; 0.05 eV in the final-state part alone) and 0.18 eV for Si (7%; 6 molecules; 0.11 eV in the final-state part alone). In tests on a few insulators and semiconductors, a line moved by 0.03 eV on average and 0.16 at most with the holes twice as far apart, at the same coverage (21 holes, in PBEsol); by 0.03 eV on average and 0.10 at most with a thicker slab (9 holes, in PBEsol); by 0.01 eV on average and 0.08 at most with a finer k-mesh (15 holes, in PBEsol); by 0.03 eV on average and 0.13 at most with a cutoff of 600 eV and exact projectors (9 holes, in r²SCAN). Between our thin slabs of one compound, the distance of the substrate's own lines from each other varies by up to about 0.4 eV (0.7 in SrTiO₃). No shift of a surface species from a free molecule was checked against measurements, and such a one also has the error of the face's vacuum level. The lines are for this coverage, and include the field of the species in the other cells. In three PBEsol tests outside metals, a quarter of the coverage moved a line by 0.14 to 0.37 eV, or 14 to 27% of the species' change to the vacuum level. A line also depends on its structure: bonds 0.02 Å shorter moved one molecule's Hf 4f by 0.22 eV.", "substrate": {"about": "Its own lines are of a hole on one atom near the clean slab's middle, which is only 5 Å under its outermost atoms, moved by their initial-state shifts to the mean of that element's atoms there.", "binding_energy_eV": {"Si 2p3/2": {"r²SCAN": 108.86, "HSE06": 108.91, "PBEsol": 108.59}, "O 1s": {"r²SCAN": 538.2, "HSE06": 538.17, "PBEsol": 538.16}}, "standard_deviation_of_those_atoms'_levels_in_r²SCAN_eV": {"Si": 0.18, "O": 0.16}, "electronic_permittivity_in_the_slab's_middle_in_r²SCAN": 2.3, "change_of_the_vacuum_level_from_the_clean_face's_in_r²SCAN_eV": -0.03}, "lines": [{"line": "N 1s", "atom": "N1", "which_is": "N in NH3 (which has no bond to the surface), bonded to 3 H", "atoms_like_it_with_itself": 1, "bond_lengths_ang": {"H": [1.01, 1.01, 1.02]}, "hydrogen_bonds": ["accepted from O, 1.58 Å from the H", "donated to O, 2.10 Å from the H"], "height_over_the_clean_face's_outermost_heavy_atom_ang": -0.5, "binding_energy_eV": {"r²SCAN": 405.66, "HSE06": 405.67, "PBEsol": 405.59}, "shifts": [{"from": "free NH3's N bonded to 3 H", "eV": {"r²SCAN": 0.14, "HSE06": 0.15, "PBEsol": 0.07}, "initial-state_part_in_r²SCAN_eV": 1.32, "final-state_part_in_r²SCAN_eV": -1.18}], "in_r²SCAN": {"bader_charge_without_and_with_the_hole_e": [-1.24, -1.25], "species'_gain_of_bader_electrons_with_the_hole": 0.14, "correction_for_the_hole's_images_already_included_eV": 2.3}}], "agreement_of_the_functionals": {"shifts_whose_sign_they_agree_on": 0, "shifts_whose_sign_they_disagree_on": 0, "other_shifts_within_0.1_eV_of_zero_in_one_or_more": 1, "their_mean_span": "0.08 eV, or 55% of the shifts' mean size"}, "structure": {"about": "In Å, with z along the outward normal. The atoms with lines are numbered, and the rest of the species and the slab's nearest atoms follow.", "cell_ang": [[12.048, 0.0, 0.0], [-0.184, 12.041, 0.0], [0.0, 0.0, 21.0]], "atoms": ["N1 0.00 0.00 0.00", "H 0.57 0.05 -0.84", "H 0.63 0.04 0.79", "H -0.45 -0.91 0.01", "H -1.12 1.11 0.06", "O -1.73 -2.57 0.03", "O 0.73 1.08 -3.05", "O -1.88 1.82 0.08", "H -1.82 -3.16 0.78", "O -2.26 -1.66 -2.31", "O 0.99 -1.57 -3.49", "Si -2.70 -2.80 -1.26", "Si 0.34 -0.17 -4.05", "Si 0.21 2.64 -2.97", "O -1.30 2.68 -2.39"]}, "run_times": ["the ground state of a slab in VASP, in PBEsol and then r²SCAN and then HSE06, with its answer to a field (105 atoms): 828 s on 16 vCPUs (AMD EPYC).", "a core hole of a slab in VASP, in PBEsol and then r²SCAN and then HSE06 (105 atoms): 431 s on 16 vCPUs (Intel Xeon)."]}